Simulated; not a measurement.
{"property": "XPS core-level shifts at a defect", "host": "wurtzite AlN", "formula": "AlN", "space_group": "P6_3mc", "defect": "Ga on a site of Al next to Si on a site of Al", "symbol": "Ga_Al–Si_Al(-1)", "charge": -1, "series": ["Core-level shifts of Ga in wurtzite AlN", "Core-level shifts of Si in wurtzite AlN", "Core-level shifts of the host's atoms around a guest on a site of Al next to Si on a site of Al in wurtzite AlN"], "method": "Every value is calculated by DFT, and not measured, in the plane-wave PAW program VASP 6.6.1. The cell has 160 sites, on a lattice from r²SCAN in our DFT code, with one mean-value k-point, a cutoff of 410 eV, a finer grid for the density than usual and the PAW files Al_GW, Ga_d_GW, N and Si_GW. The start is the lowest state of this charge in an earlier search of many sites, shapes and spins, in r²SCAN and HSE06. Its relaxation is in the meta-GGA r²SCAN, as a closed shell. That state's bonds, charges and core levels are used to choose at most three atoms, within 5.5 Å of the defect. On that structure, r²SCAN, the screened hybrid HSE06 and the GGA PBEsol give each one's binding energy as the difference of two total energies (ΔSCF), without and with a whole core hole. Its electron leaves the cell, the valence electrons relax, and the atoms and the other core electrons are held. The hole has no spin, and there is no spin–orbit coupling. Such an energy holds a constant of the PAW file, so only its shift is given, from a reference in the same supercell. Our own code aligns each cell with the perfect one by its far atoms' core levels, and takes out the potential of a charged defect's images, as Kumagai and Oba's point charges (Phys. Rev. B 89, 195205) in the crystal's calculated static permittivity. Bader charges are from critic2, with the smooth valence density summed in the whole density's basins, so they can differ from all-electron ones. The warm-ups start from neutral atoms' density, which in a charged cell draws a harmless warning from VASP's mixer (BRMIX).", "definitions": "A positive shift is to a higher binding energy. It's that between two peaks of one sample, with one Fermi level, in the limit of few defects. A defect that moves the Fermi level also moves all the peaks together, which isn't counted. A charged defect's own potential is counted, with no screening by free carriers or by a nearby defect of the other sign. The initial-state part is from the Kohn–Sham core level in the ground state, and the screening part is the rest, which is negative where the electrons screen the hole better than at the reference. The final state is the one that an SCF with a closed shell reached, and there are no satellites, widths or intensities. Few atoms lie beside a dilute defect, so a shift doesn't show that its peak could be seen. A small v is a vacancy.", "lab_check": "This method missed its lab check, whose mark was a mean miss of 25%. On 36 shifts of a host's atom with one or two known bonds changed, r²SCAN's mean miss was 0.63 eV, or 56% of the measured shifts' mean size (59% in HSE06 and 52% in PBEsol). Of the 34 that were measured at 0.3 eV or more, it gave 33 the right sign and 1 almost no shift, but it gave the smaller shift of Si–H in silicon the wrong sign. All are lines of O, C, Si, Ge or As, so no metal's line was checked, and none was measured at a lone defect in a bulk crystal. They are of the same bond at a surface, at an interface or in a film, where its strain, screening and charge differ. Our shift was too large in 13 of the 14 where our defect was charged (mostly O–H), and too small in 15 of the 22 where it was neutral. On 6 shifts between two forms of a guest, mostly in heavily doped or implanted samples, r²SCAN's mean miss was 2.55 eV (89%), with every sign right. Most of that miss is from two shifts in SiO₂ between forms of opposite charge, which it made about 2.5 times too large.", "known_error": "In our tests in r²SCAN, a cell about twice as large moved 35 shifts at 16 charged defects by a mean 0.02 eV (1.5% of their mean size) and at most 0.08, and 12 shifts at 6 neutral ones by a mean 0.04 eV (6%) and at most 0.15, at a deep defect in silicon. A cutoff of 600 eV with harder PAW files for the light elements moved 20 shifts by a mean 0.01 eV (0.7%). Like atoms' core levels in the perfect cells differ by up to 0.04 eV, and mostly by under 0.01, so a shift of under 0.1 eV means little. Searching 61 defects again, with three times the random moves, found a lower state at 7 of their 183 stable charges (4%).", "notes": ["In our tests on a few gas molecules, the frozen core of this PAW file for Si made Si 2p shifts about 10% larger than all-electron ΔSCF's in PySCF with bonds to F or Cl, and about 20% with bonds to O."], "lines": [{"line": "Ga 2p", "atom": "Ga1", "which": "the defect's own Ga", "neighbours_in_r²SCAN": "4 N at 2.08 to 2.62 Å", "Bader_charge_in_r²SCAN_e": 0.56, "against": "the line of Ga_Al(0) in the same crystal", "shift_eV": {"r²SCAN": -1.48, "HSE06": -1.47, "PBEsol": -1.4}, "agreement_between_methods": "The three methods agree on the sign. They span 0.08 eV, or 6% of their mean size.", "parts_in_r²SCAN_eV": {"initial_state": -1.13, "screening": -0.35}, "alignment_and_images_included_in_r²SCAN_eV": -0.33, "reference_sites_in_r²SCAN": [{"neighbours": "4 N at 1.94 to 1.95 Å", "Bader_charge_e": 1.6}]}, {"line": "Si 2p", "atom": "Si2", "which": "the defect's own Si", "neighbours_in_r²SCAN": "4 N at 1.68 to 1.80 Å", "Bader_charge_in_r²SCAN_e": 3.05, "against": "the line of Si_Al(+1) in the same crystal", "shift_eV": {"r²SCAN": -1.38, "HSE06": -1.36, "PBEsol": -1.34}, "agreement_between_methods": "The three methods agree on the sign. They span 0.04 eV, or 3% of their mean size.", "parts_in_r²SCAN_eV": {"initial_state": -1.31, "screening": -0.07}, "alignment_and_images_included_in_r²SCAN_eV": -0.75, "reference_sites_in_r²SCAN": [{"neighbours": "4 N at 1.78 Å", "Bader_charge_e": 3.05}]}, {"line": "N 1s", "atom": "N3", "which": "the N whose bonds the defect changes most, or one of several such, which is on or near a site of its own, 1.7 Å from the nearest part of the defect", "neighbours_in_r²SCAN": "1 Si at 1.68 Å, 2 Al at 1.88 Å and 1 Ga at 2.18 Å", "Bader_charge_in_r²SCAN_e": -2.31, "against": "the line of N in the perfect crystal", "shift_eV": {"r²SCAN": -1.0, "HSE06": -1.0, "PBEsol": -0.92}, "agreement_between_methods": "The three methods agree on the sign. They span 0.08 eV, or 8% of their mean size.", "parts_in_r²SCAN_eV": {"initial_state": -0.74, "screening": -0.26}, "alignment_and_images_included_in_r²SCAN_eV": -0.33, "reference_sites_in_r²SCAN": [{"neighbours": "4 Al at 1.89 to 1.90 Å", "Bader_charge_e": -2.41}]}], "structure_in_r²SCAN": {"shape": "One Ga lies on a 4-fold site of Al, with 4 N at 2.08 to 2.62 Å. One Si lies on a 4-fold site of Al, with 4 N at 1.68 to 1.80 Å. Those two atoms are 3.20 Å apart. Of the host's other atoms, these have drawn together: N–Al from 3.08 to 2.01 Å.", "largest_force_eV_per_Å": 0.02, "triplet_above_the_closed_shell_at_this_structure_and_k_point_eV": 1.79, "nearest_and_most_shifted_atoms": {"columns": "atom, x, y and z (Å from the defect's middle), Bader charge (e), and initial-state shift (eV; Al 2p, Ga 2p, N 1s and Si 2p) from its own site in the perfect crystal, or for one of the defect's own atoms from its reference", "rows": ["Ga1 0.726 0.418 1.360 +0.56 -1.13", "Si2 -0.726 -0.418 -1.360 +3.05 -1.31", "N3 -0.928 -0.533 0.302 -2.31 -0.74", "N4 -0.654 -2.105 -1.920 -2.41 +0.31", "N5 -2.158 0.480 -1.919 -2.41 +0.32", "N6 0.770 0.447 -1.865 -2.40 +0.44", "N7 0.897 2.345 0.600 -2.25 -0.54", "N8 2.481 -0.393 0.593 -2.25 -0.54", "N9 1.009 0.586 3.961 -2.38 -1.88", "Al10 -0.568 -0.326 3.669 +2.40 -0.67", "Al11 -0.665 -2.150 1.220 +2.41 -0.33", "Al12 -2.200 0.502 1.220 +2.41 -0.35", "Al13 -2.210 0.507 -3.823 +2.41 -0.20", "Al14 -2.215 -3.045 -1.236 +2.41 -0.06", "Al15 -0.647 -2.166 -3.824 +2.41 -0.21", "N16 -0.657 -0.382 -4.395 -2.41 -0.22", "Al17 2.517 -0.392 3.859 +2.41 -0.73", "Al18 0.916 2.381 3.863 +2.41 -0.74", "N19 -0.727 -0.419 5.657 -2.40 -0.99", "N20 2.581 -0.457 5.759 -2.41 -0.91", "N21 0.895 2.468 5.763 -2.41 -0.91"]}, "references": {"Ga_Al(0)": "One Ga lies on a 4-fold site of Al, with 4 N at 1.94 to 1.95 Å.", "Si_Al(+1)": "One Si lies on a 4-fold site of Al, with 4 N at 1.78 Å."}, "primitive_cell_Å": ["3.1071 0.0000 0.0000", "-1.5536 2.6908 0.0000", "0.0000 0.0000 4.9789"], "supercell_matrix": [[-4, 0, 0], [1, -2, 2], [2, 5, 0]], "nearest_image_Å": 12.4}, "run_times": ["r²SCAN relaxation in VASP, with core levels and a triplet's single point, 3 runs (160 atoms): 284 to 936 s each on 16 vCPUs (AMD EPYC).", "r²SCAN relaxation of the perfect cell in VASP, with core levels (160 atoms): 212 s on 16 vCPUs (AMD EPYC).", "r²SCAN single point in VASP, and its Bader charges in critic2, 4 runs (160 atoms): 343 to 478 s each on 16 vCPUs (AMD EPYC, Intel Xeon).", "r²SCAN single points without a core hole and with each, in VASP, from a semilocal warm-up, 4 runs (160 atoms): 265 to 980 s each on 16 vCPUs (AMD EPYC, Intel Xeon).", "HSE06 single point without a core hole, in VASP, from a semilocal warm-up, 4 runs (160 atoms): 620 to 895 s each on 16 vCPUs (AMD EPYC, Intel Xeon).", "HSE06 single point with a core hole, in VASP, from a semilocal warm-up, 6 runs (160 atoms): 332 to 646 s each on 16 vCPUs (AMD EPYC, Intel Xeon).", "PBEsol single points without a core hole and with each, in VASP, from a semilocal warm-up, 4 runs (160 atoms): 110 to 432 s each on 16 vCPUs (AMD EPYC, Intel Xeon).", "PBEsol single point without a core hole, in VASP, from a semilocal warm-up (160 atoms): 184 s on 16 vCPUs (AMD EPYC)."]}